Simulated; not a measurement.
{"subject": "Segregation of F as an interstitial to the coincidence interface of B20 CoSi(001) with Ti(0001)", "series": ["Guests as interstitials at the coincidence interface of B20 CoSi(001) with Ti(0001), in which the guest changes", "F as an interstitial at the interfaces of CoSi (B20), in which the other material or the faces that meet changes"], "method": "Plane-wave PAW r²SCAN, at a cutoff of 570 eV, with no spin–orbit coupling, zero-point energy or entropy. The periodic cell has 204 sites and one guest for every 1.15 nm² of the interface, 8.8 Å from its images. Its size is fixed, and its second interface, whose atoms are held, is 13.6 Å away across the CoSi. The learned potential PET-MAD proposed forms at the interface from 66 starts. r²SCAN relaxed 7 of those forms, mostly the likeliest to be lowest. The perfect crystal, in a cell of 128 sites, was searched likewise. Throughout, the perfect crystal included, the guest is an added atom. It may prefer another sort of site, which isn't compared here. A guest beside a vacancy wasn't tried, and a large one may lie lower there. Nor was it tried on the sites of the Ti or inside that, where it may lie lower. Relaxations ran to 0.015 eV/Å, looser than the program's default, on 3 k-points with a Gaussian smearing of 0.25 eV. Each energy is a single point on 22 k-points, at a smearing of 0.15 eV, with a search for lower electronic states, extrapolated to no smearing. In those the program solves a few k-points and interpolates to the rest, which isn't its default, and the search's trials take a coarser mesh. The other cells' meshes are about as dense. The other methods are such single points on r²SCAN's lowest structures, scaled to their own volume of CoSi: PBEsol (510 eV, lengths × 1.0007) and RPBE (510 eV, lengths × 1.0174). Neighbours are an element's atoms up to 1.25 times as far as its nearest. A Bader charge is left out where the program warned that the basins are ill-defined. A segregation energy is a form's energy less that of the guest's lowest form in the perfect crystal, so a negative one means that the interface binds it. Whether the guest would dissolve or precipitate isn't tested.", "known_errors": "In our tests on 6 cases at interfaces, twice the area moved the lowest segregation energy by 0.04 eV on average (8% of the mean size, and at most 0.11 eV), and the change in the work of separation by 0.07 eV on average (8% of the mean size, and at most 0.18 eV). Harder searches on other potentials found a form over 0.05 eV lower, in the bulk or at the interface, in none of 20 random cases, and on the faces in 4 of 20. None of those tests had a compound wire or SiO2. An added guest in a conducting compound has many forms. ", "lab_check": "Too few measurements could be compared to pass or fail our segregation energies at interfaces. Against the only one, a loosely measured enthalpy at Al's interface with Al₂O₃, r²SCAN bound the guest too weakly, by 57% of the measured size.", "clean_interface": {"method": "r²SCAN", "surface_cells_of_wire_and_partner": [6, 15], "angle_between_their_shortest_lattice_vectors_deg": 0.0, "wire_strain_percent": 0, "partner_principal_strains_percent": [3.4, -0.5], "wire_thickness_A": 13.6, "partner_thickness_A": 8.8, "wire_atoms_in_a_full_layer": 24, "wire_atoms_added_at_the_interface": 0, "wires_outer_layers": [{"atoms": 24, "spacing_from_the_partners_first_layer_A": 2.34}], "pairs_across_the_interface": {"Co-Ti": {"shortest_A": 2.24, "within_3.43_A": {"pairs_per_nm2": 28.6, "mean_A": 2.86}}, "Si-Ti": {"shortest_A": 2.48, "within_3.25_A": {"pairs_per_nm2": 24.3, "mean_A": 2.77}}}, "work_of_separation_J_m2": 3.89, "work_of_parting_one_layer_within_the_wire_J_m2": 3.43, "partner": "Every layer of it has distorted, by 0.4 to 0.59 Å.", "doubts": ["Some of these results are doubtful; see the notes after them."], "found_by": "learned potentials' searches over translations and the number of the wire's formula units, with the lowest forms relaxed in r²SCAN. The orientation and termination were chosen, and the interface was kept sharp.", "notes_on_the_results": {"doubts": ["It has an electronic state 0.20 eV a cell below the one in which it was relaxed."]}}, "doubts": ["Some of these results are doubtful; see the notes after them."], "in_the_perfect_crystal": [{"form": "interstitial", "r²SCAN": {"nearest_site_of_the_clean_cell_A": 1.19, "guest_to_neighbours_A": {"Si": [1.71, 2.02], "Co": [1.89, 1.96]}, "guest_Voronoi_volume_A3": 8.9, "largest_move_of_the_host_A": 0.53, "guest_Bader_charge_e": -0.97, "guest_Hirshfeld_moment_muB": 0.06}, "PBEsol": {"guest_Hirshfeld_moment_muB": 0.03}, "RPBE": {"guest_Hirshfeld_moment_muB": 0.04}}], "at_the_interface": [{"form": "interstitial, 1.1 Å from the plane, towards the Ti", "such_places_per_nm2": 0.87, "r²SCAN": {"nearest_site_of_the_clean_cell_A": 1.14, "guest_to_neighbours_A": {"Ti": [2.01, 2.02, 2.07, 2.12]}, "guest_Voronoi_volume_A3": 12.1, "largest_move_of_the_host_A": 1.07, "guest_Hirshfeld_moment_muB": 0.01, "segregation_energy_eV": -6.35}, "PBEsol": {"guest_Hirshfeld_moment_muB": 0.0}, "RPBE": {"guest_Hirshfeld_moment_muB": 0.0}}, {"form": "interstitial, 1.7 Å from the plane, towards the Ti", "such_places_per_nm2": 0.87, "r²SCAN": {"nearest_site_of_the_clean_cell_A": 1.86, "guest_to_neighbours_A": {"Ti": [2.09, 2.1, 2.1, 2.1, 2.18]}, "guest_Voronoi_volume_A3": 11.1, "largest_move_of_the_host_A": 0.25, "guest_Hirshfeld_moment_muB": 0.01, "segregation_energy_eV": -6.31}}, {"form": "interstitial, 1.2 Å from the plane, towards the Ti", "such_places_per_nm2": 0.87, "r²SCAN": {"nearest_site_of_the_clean_cell_A": 1.72, "guest_to_neighbours_A": {"Ti": [1.99, 2.01, 2.03, 2.14]}, "guest_Voronoi_volume_A3": 12.5, "largest_move_of_the_host_A": 0.33, "guest_Bader_charge_e": -0.87, "guest_Hirshfeld_moment_muB": 0.0, "segregation_energy_eV": -6.26}}, {"form": "interstitial, 1.1 Å from the plane, towards the Ti", "such_places_per_nm2": 0.87, "r²SCAN": {"nearest_site_of_the_clean_cell_A": 1.42, "guest_to_neighbours_A": {"Ti": [1.98, 2.02, 2.06, 2.07]}, "guest_Voronoi_volume_A3": 11.9, "largest_move_of_the_host_A": 0.64, "guest_Hirshfeld_moment_muB": 0.01, "segregation_energy_eV": -6.26}}, {"form": "interstitial, 1.6 Å from the plane, towards the Ti", "such_places_per_nm2": 0.87, "r²SCAN": {"nearest_site_of_the_clean_cell_A": 1.75, "guest_to_neighbours_A": {"Ti": [2.01, 2.02, 2.03, 2.06]}, "guest_Voronoi_volume_A3": 11.9, "largest_move_of_the_host_A": 0.31, "guest_Hirshfeld_moment_muB": 0.0, "segregation_energy_eV": -5.88}}], "lowest_form": {"segregation_energy_eV": {"r²SCAN": -6.35, "PBEsol": -6.37, "RPBE": -5.98}, "agreement": "The methods agree on the sign. In r²SCAN, PBEsol and RPBE the interface binds the guest. They span 0.39 eV, or 6% of the largest."}, "cohesion": {"method": "The cell is parted between its two materials by 13 Å of vacuum, with a dipole correction, and relaxed. The change in the work of separation is the guest's energy on the faces less that in its lowest form at the interface (Rice and Wang's measure), so a positive one strengthens it and a negative one embrittles it. This is ideal brittle parting, with no plasticity, and it matters only as far as the guest gathers there. r²SCAN relaxed 7 of the potential's forms on the faces. The two materials stay joined at the cell's second interface.", "lab_check": "This sort missed its lab check, of the sign of a guest's effect on adhesion. With the guest in the lowest form that counted on either face, r²SCAN (in some cases r²SCAN+rVV10) had the right sign in 12 of 13 cases where it lowers a measured adhesion, and in 6 of 11 where it raises one (3 of 11 before we found values on oxides' faces unsound, and stopped counting them). With the guest kept on the wire's face those were 9 of 13 and 9 of 11. Most of the measurements are loose, and a bare face can be far more reactive than a real one.", "doubts": ["Some of these results are doubtful; see the notes after them."], "with_the_guest_on_the_face_of_the_wire": {"form": "added, 1.8 Å beyond the outermost plane of the face of CoSi", "r²SCAN": {"guest_to_neighbours_A": {"Si": [1.63]}, "largest_move_of_the_host_A": 0.16, "guest_Bader_charge_e": -0.89, "guest_Hirshfeld_moment_muB": 0.01, "change_in_work_function_eV": 0.26, "segregation_energy_eV": -6.45}, "PBEsol": {"guest_Hirshfeld_moment_muB": 0.0}, "RPBE": {"guest_Hirshfeld_moment_muB": 0.01}, "change_in_work_of_separation_eV_per_guest": {"PBEsol": -0.31, "RPBE": -0.53}, "at_this_coverage": {"r²SCAN": {"J_m2": -0.01, "percent_of_the_clean_work": -0.4}}}, "with_the_guest_on_the_face_of_the_other_material": {"form": "added, 1.1 Å beyond the outermost plane of the face of Ti", "r²SCAN": {"guest_to_neighbours_A": {"Ti": [2.05, 2.06, 2.17]}, "largest_move_of_the_host_A": 0.1, "guest_Hirshfeld_moment_muB": 0.03, "change_in_work_function_eV": -0.05, "segregation_energy_eV": -8.31}, "PBEsol": {"guest_Hirshfeld_moment_muB": 0.02}, "RPBE": {"guest_Hirshfeld_moment_muB": 0.03}, "change_in_work_of_separation_eV_per_guest": {"r²SCAN": -1.96, "PBEsol": -2.02, "RPBE": -2.07}, "at_this_coverage": {"r²SCAN": {"J_m2": -0.27, "percent_of_the_clean_work": -7.0}}, "agreement": "The methods agree on the sign. In r²SCAN, PBEsol and RPBE it lowers the work of separation of the interface. They span 0.11 eV, or 5% of the largest."}, "notes_on_the_results": {"doubts": ["In r²SCAN, PBEsol and RPBE, on the faces, the cell without the guest is magnetic, and the guest can change its moments.", "The clean CoSi parts more easily within itself, so this isn't where the joint would break, and its own atoms may also gain by staying on the other face."]}}, "structure": {"about": "The lowest form at the interface, relaxed in r²SCAN, in Å, from the guest outwards. The interface is normal to z.", "cell": [[8.764, 0.0, 0.0], [-4.382, 13.147, 0.0], [-0.557, 0.852, 22.426]], "atoms": "F 0.00 0.00 0.00; Ti -1.40 -1.43 -0.19; Ti 1.78 -0.95 0.10; Ti -0.15 0.09 2.06; Ti 0.09 2.10 -0.25; Si 0.01 -0.59 -2.84; Si 1.39 1.45 -2.26; Ti -2.64 1.73 0.29; Co -2.22 -0.58 -2.21; Co 2.34 -0.65 -2.10; Co -0.85 1.54 -2.95; Ti -2.76 -0.43 2.05; Ti 1.69 2.26 2.01; Ti 3.19 1.60 -0.36; Si 1.33 -2.71 -2.07; Ti -1.04 -2.62 2.43; Ti -1.01 2.73 2.34; Ti 0.02 -3.90 -0.22; Ti 1.62 -3.05 1.99; Ti 3.34 0.06 2.24; Co -0.88 -2.81 -2.87; Si -3.22 1.48 -2.12; Si 0.04 3.73 -2.60; Ti 1.54 -1.17 4.14; Si -3.08 -2.74 -2.02; Co -2.22 3.55 -2.06; Ti 0.61 1.41 4.41; Ti -2.65 -3.84 0.28; Ti 4.60 -0.82 -0.43; Ti 1.70 4.37 0.19; Ti -1.33 4.52 -0.23; Co 2.30 3.62 -2.00; Ti 3.21 -3.51 -0.41; Ti -1.14 -0.71 4.58; Co 1.33 -1.88 -4.24; Si -2.18 0.27 -4.35; Si 2.18 0.24 -4.38; Co 3.48 1.52 -3.11; Co 1.30 2.52 -4.26; Co 0.05 0.31 -5.18; Ti -2.79 1.49 4.13; Si 4.40 -0.58 -3.04; Co 3.51 -2.81 -2.96; Ti 4.35 -2.59 1.99; Si -0.82 -1.93 -5.07; Ti -4.43 2.67 2.06; Co -3.03 -1.92 -4.27; Ti -0.08 -5.25 2.15; Si -0.01 -5.01 -2.68; Si -0.83 2.47 -5.07; Ti -0.06 5.32 2.07; Co -2.17 -4.95 -1.96; Co -3.06 2.45 -4.29; Co 2.22 -5.05 -1.96; Ti 3.33 1.94 4.45; Ti 0.63 -3.78 4.50; Ti -3.81 -1.11 4.40; Ti -4.27 4.15 -0.31; Ti -2.78 4.88 2.06; Ti 1.55 4.07 4.21; Si -2.19 -4.14 -4.20; Si 2.18 -4.15 -4.21; Ti 1.73 -6.08 0.30; Si 1.35 5.88 -2.01; Ti -2.85 -3.79 4.28; Si -4.38 3.73 -2.92; Ti 3.29 -3.29 4.49; Co 0.05 -4.08 -5.07; Ti -1.16 4.54 4.52; Si 3.56 -1.94 -5.12; Co -0.88 5.88 -2.80; Ti -1.13 -6.48 -0.27; Si -2.18 4.60 -4.21; Si 2.17 4.62 -4.23; Ti 3.39 -5.18 2.41; Si 3.56 2.47 -5.15; Ti -1.09 2.34 6.24; Co -4.33 0.31 -5.22; Co -2.14 -0.61 -6.46; Si 1.36 1.65 -6.50; Co 2.24 -0.61 -6.47; Ti 0.49 -0.19 6.87; Si -3.08 5.88 -1.96; Co 0.04 4.70 -5.10; Ti 3.23 -0.04 6.24; Ti -1.15 -2.90 6.40; Si 4.39 -4.95 -2.68; Si 1.35 -2.75 -6.45; Ti -3.79 4.13 4.48; Ti -2.73 0.23 6.70; Ti 1.79 2.44 6.67; Si -0.01 -0.54 -7.31; Si -3.01 1.64 -6.51; Ti 4.48 -6.05 -0.14; Co -0.87 1.61 -7.35; Ti 1.82 -2.75 6.85; Ti -1.15 -5.94 4.64; Co 1.31 -6.30 -4.12; Si -3.02 -2.75 -6.46; Co -2.15 3.79 -6.40; Co 2.22 3.80 -6.41; Co -0.87 -2.78 -7.32; Co 4.44 -4.08 -5.09; Ti -5.41 5.29 2.42; Si -0.83 -6.31 -4.99; Ti 0.58 6.70 4.51; Co -4.33 4.70 -5.11; Si 0.00 3.84 -7.26; Co 3.50 1.61 -7.37; Ti -3.82 2.76 6.89; Co -2.14 -4.99 -6.36; Co 2.24 -4.99 -6.35; Co -5.28 5.87 -2.87; Ti 0.41 5.02 6.73; Ti -2.87 6.72 4.20; Si 4.38 -0.54 -7.33; Co 3.51 -2.78 -7.33; Co -0.53 1.30 8.48; Ti 6.08 -5.74 2.15; Ti 0.49 -5.29 6.88; Si -1.43 -1.06 8.52; Ti 4.92 -2.34 6.82; Si -0.01 -4.92 -7.22; Si 3.55 -6.31 -4.97; Ti 3.17 -5.46 6.17; Si 1.36 6.03 -6.40; Co 1.31 -1.85 -8.61; Si -2.19 0.29 -8.69; Si 2.18 0.30 -8.70; Ti -2.63 5.31 6.86; Co 1.31 2.53 -8.63; Si 2.94 -1.04 8.55; Co -0.44 -3.16 8.60; Si -3.01 6.03 -6.40; Si -1.44 3.53 8.50; Si -4.39 3.85 -7.27; Co -3.06 -1.85 -8.62; Co 3.85 1.19 8.47; Si 1.64 1.19 9.18; Co 5.69 -6.27 -4.13; Co -0.88 5.99 -7.27; Co -3.07 2.53 -8.62; Co 0.73 -0.96 9.44; Co 0.04 0.36 -9.57; Si -2.75 1.25 9.21; Si -0.84 -1.88 -9.48; Si 3.00 3.53 8.59; Si 2.17 -4.09 -8.60; Si 4.37 -4.93 -7.22; Si -2.20 -4.09 -8.61; Ti -5.56 4.99 6.39; Si -0.82 2.49 -9.49; Co 3.80 -3.28 8.62; Co 0.76 3.49 9.34; Si -2.19 4.67 -8.61; Si 2.18 4.67 -8.63; Co -3.64 -0.96 9.37; Si -2.73 -3.21 9.22; Si 1.63 -3.21 9.48; Co 0.04 -4.02 -9.46; Si 3.55 -1.88 -9.48; Si -1.34 -5.31 8.75; Ti 5.70 -5.15 6.94; Co -0.57 5.80 8.63; Si 3.55 2.49 -9.50; Si 2.78 -5.33 8.61; Co -4.34 0.35 -9.56; Co 0.04 4.73 -9.48; Co 1.31 -6.23 -8.53; Co -3.63 3.51 9.44; Si -0.58 0.37 10.71; Co -5.27 5.98 -7.27; Si 1.66 5.66 9.22; Co -1.45 -1.91 10.70; Co 0.73 -5.31 9.64; Co -1.44 2.53 10.65; Co -2.14 -0.56 -10.85; Co 2.24 -0.56 -10.83; Si 1.35 1.68 -10.93; Co 4.43 -4.02 -9.47; Si 1.35 -2.69 -10.84; Co 2.98 -1.88 10.74; Si -0.84 -6.27 -9.40; Co 2.94 2.50 10.67; Si -2.74 5.63 9.48; Si 3.82 0.36 10.70; Co -4.82 5.74 8.57; Si -3.02 1.68 -10.89; Co -4.34 4.72 -9.47; Si -3.02 -2.70 -10.87; Si -0.59 -4.02 10.87; Co -2.14 3.82 -10.77; Co 2.23 3.82 -10.79; Si -0.55 4.76 10.76; Si 3.56 -6.26 -9.39; Co 2.24 -4.93 -10.70; Co -2.15 -4.94 -10.73; Co 5.70 -6.23 -8.55; Co 5.15 -5.31 9.53; Si 3.83 -4.04 10.85; Si 1.36 6.05 -10.80; Si -3.02 6.06 -10.74; Si -4.96 4.75 10.79; Co -1.43 6.92 10.82; Co -5.83 6.85 10.81"}, "notes_on_the_results": {"doubts": ["r²SCAN gives CoSi moments here that are probably that functional's error, and which have moved its values at such interfaces by up to about 30%. So the other methods are the better guide.", "A form at the interface that relaxed about 0.1 eV lower isn't counted, since in it the guest had moved into a grain.", "In r²SCAN, in the perfect crystal, the final single point has forces of up to 0.46 eV/Å, so the form may lie somewhat lower.", "In r²SCAN, at the interface, the cell without the guest is magnetic, which may be an artefact."]}, "run_times": ["relaxations with the learned potential PET-MAD, which propose the guest's sites, 4 runs (128 to 204 atoms): 317 to 497 s each on 16 vCPUs (AMD EPYC, Intel Xeon).", "r²SCAN relaxation, 5 runs (128 to 129 atoms): 208 to 440 s each on 8 vCPUs (AMD EPYC, Intel Xeon).", "r²SCAN single point, with a search for lower electronic states, in the DFT code (128 atoms): 631 s on 16 vCPUs (Intel Xeon).", "r²SCAN single point, with a search for lower electronic states, in the DFT code, 11 runs (129 to 205 atoms): 66 to 195 s each on one H100.", "PBEsol stresses of the perfect crystal, for its lattice, in the DFT code (8 atoms): 11 s on 16 vCPUs (AMD EPYC).", "PBEsol single point, with a search for lower electronic states, in the DFT code, 7 runs (129 to 205 atoms): 30 to 151 s each on one H100.", "PBEsol single point, with a search for lower electronic states, in the DFT code (128 atoms): 33 s on one H200.", "RPBE stresses of the perfect crystal, for its lattice, in the DFT code (8 atoms): 11 s on 16 vCPUs (AMD EPYC).", "RPBE single point, with a search for lower electronic states, in the DFT code, 7 runs (129 to 205 atoms): 34 to 102 s each on one H100.", "RPBE single point, with a search for lower electronic states, in the DFT code (128 atoms): 27 s on one H200.", "r²SCAN relaxation, 9 runs (204 to 205 atoms): 339 to 904 s each on 16 vCPUs (AMD EPYC, Intel Xeon, Intel Xeon 6975P-C).", "r²SCAN single point, with a search for lower electronic states, in the DFT code (204 atoms): 8,548 s on 32 vCPUs (AMD EPYC).", "r²SCAN relaxation, 11 runs (204 to 205 atoms): 29 to 95 s each on one H100."]}